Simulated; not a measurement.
{"formula": "Sr3AsN", "space_group": "Pm-3m", "property": "orbital make-up of the electronic states", "method": {"name": "r²SCAN+rVV10, with Löwdin's projections of the states", "program": "our DFT code", "known_error": "In our tests on 61 crystals, our DFT code and VASP agreed within 0.05 eV on a centre and 1 point on a share nine times in ten, but another choice of orbitals often changes a share by 10 to 60% of itself, and typically moves a centre by 0.1 eV, or by 0.3 for an early metal's d and 0.7 for a metal's p."}, "notes": ["Our DFT code projects the states on free atoms' orbitals, made orthogonal by Löwdin's method, and our own script averages over energy, so counts and shares are approximate.", "A shell's centre is the mean energy of the middle 80% of its filled states, over all its element's atoms, and its marks are the means around their 10% and 90% points. Its count includes its share of the bonds, so a formally empty shell has one too.", "What a shell has below the lowest energy that is counted, as in the 2s bands of N, O and F, is left out, so its count can be short.", "Energies are from the valence-band top, and states are counted down to −12 eV, or −17 for As 4s. A shell may have gaps between its marks, so its centre is a mean and needn't be a level. Weight in a distant band can pull a mark far out, and the centre too.", "The shares of the highest filled and the lowest empty state are means over any states that are degenerate with them. Those within 0.3 eV can differ, since a flatter band nearby can outweigh that state.", "The rest of the states lies in shells that aren't named, such as most elements' outer s, or in no orbital, as between the atoms. Most metals' empty p shells aren't projected on, so their neighbours' counts and shares take in part of that weight.", "The empty d shell of Sr is projected on for the shares, and not for the counts.", "The d shell of Sr is wide enough to take in part of the neighbours' states, so its weight in the filled states can be too high."], "caution": "The crystal's structure or ground state is in some doubt; see the notes after the results.", "structure": {"cell": {"a": 5.065}, "sites": [["Sr", "3c", 0, 0.5, 0.5], ["As", "1a", 0, 0, 0], ["N", "1b", 0.5, 0.5, 0.5]], "relaxed_in": "r²SCAN+rVV10", "starting_structure": "a calculated one from the Materials Project"}, "values": {"filled_shells": {"As 4s": {"electrons_per_atom": 1.8, "centre_eV": -9.75, "lower_mark_eV": -9.8, "upper_mark_eV": -9.7}, "As 4p": {"electrons_per_atom": 4.9, "centre_eV": -1.73, "lower_mark_eV": -2.5, "upper_mark_eV": -1.3}, "N 2p": {"electrons_per_atom": 4.9, "centre_eV": -1.28, "lower_mark_eV": -2.3, "upper_mark_eV": -0.5}}, "shares_within_0.3_eV_of_the_valence_band_top_percent": {"N 2p": 78, "Sr 4d": 9, "As 4p": 7, "the rest": 5}, "shares_within_0.3_eV_of_the_conduction_band_bottom_percent": {"Sr 4d": 87, "As 4p": 2, "As 4s": 1, "the rest": 10}, "shares_of_the_highest_filled_state_percent": {"N 2p": 81, "As 4p": 13, "the rest": 5}, "shares_of_the_lowest_empty_state_percent": {"Sr 4d": 92, "the rest": 8}}, "ground_state": {"method": "r²SCAN+rVV10", "program": "our DFT code", "energy_above_hull_meV_per_atom": 27, "magnetic_order": "none"}, "notes_on_the_results": {"notes": ["The remaining notes are on the crystal's structure and ground state.", "The crystal lies 27 meV per atom above another structure of this formula, one built by analogy with a form of Ca₃AsN, in space group Pnma.", "At its size, the gap in r²SCAN+rVV10 is typically 20 to 40% too narrow, by our tests, and can be under half the real one."]}, "run_times": {"this_property": ["Our DFT code, r²SCAN+rVV10 single point with density of states, 2 runs (5 atoms, 6×6×6 k-mesh, 11×11×11 k-mesh for the density of states): 12 to 13 s each on 4 vCPUs (AMD EPYC).", "Of these, the runs added for the analysis of the shells (methods run: r²SCAN+rVV10) used 52 vCPU-seconds.", "Of these, the runs added for the analysis of the band edges (methods run: r²SCAN+rVV10) used 48 vCPU-seconds.", "A calculation may also rest on runs that weren't added for it."]}}